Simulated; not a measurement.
{"formula": "Hf3NiRhAuAl3", "space_group": "P-6", "property": "orbital make-up of the electronic states", "method": {"name": "r²SCAN, with Löwdin's projections of the states", "program": "our DFT code", "known_error": "In our tests on 61 crystals, our DFT code and VASP agreed within 0.05 eV on a centre and 1 point on a share nine times in ten, but another choice of orbitals often changes a share by 10 to 60% of itself, and typically moves a centre by 0.1 eV, or by 0.3 for an early metal's d and 0.7 for a metal's p."}, "notes": ["Our DFT code projects the states on free atoms' orbitals, made orthogonal by Löwdin's method, and our own script averages over energy, so counts and shares are approximate.", "A shell's centre is the mean energy of the middle 80% of its filled states, over all its element's atoms, and its marks are the means around their 10% and 90% points. Its count includes its share of the bonds, so a formally empty shell has one too.", "Energies are from the Fermi level, and states are counted down to −12 eV, or −17 for Hf 5d and Al 3p. A shell may have gaps between its marks, so its centre is a mean and needn't be a level. Weight in a distant band can pull a mark far out, and the centre too.", "Densities of states are of both spins, and are converged to about 5%, except beside narrow peaks and in dips. Those at the Fermi level are averaged over about 0.1 eV, so beside a steep edge they take in its tail.", "The rest of the states lies in shells that aren't named, such as most elements' outer s, or in no orbital, as between the atoms. Most metals' empty p shells aren't projected on, so their neighbours' counts and shares take in part of that weight.", "These states are calculated without spin–orbit coupling, which would split Au 5d and Hf 5d."], "structure": {"cell": {"a": 7.097, "c": 3.472}, "sites": [["Hf", "3j", 0.017, 0.4037, 0], ["Ni", "1a", 0, 0, 0], ["Rh", "1d", "1/3", "2/3", 0.5], ["Au", "1f", "2/3", "1/3", 0.5], ["Al", "3k", 0.246, 0.2424, 0.5]], "relaxed_in": "r²SCAN", "starting_structure": "a calculated one from the Open Quantum Materials Database"}, "values": {"filled_shells": {"Hf 5d": {"electrons_per_atom": 3.0, "centre_eV": -2.8, "lower_mark_eV": -6.2, "upper_mark_eV": -0.6}, "Ni 3d": {"electrons_per_atom": 8.9, "centre_eV": -2.53, "lower_mark_eV": -3.6, "upper_mark_eV": -1.3}, "Rh 4d": {"electrons_per_atom": 8.2, "centre_eV": -3.49, "lower_mark_eV": -4.7, "upper_mark_eV": -2.0}, "Au 5d": {"electrons_per_atom": 9.4, "centre_eV": -5.93, "lower_mark_eV": -6.7, "upper_mark_eV": -4.3}, "Al 3p": {"electrons_per_atom": 2.5, "centre_eV": -3.35, "lower_mark_eV": -7.0, "upper_mark_eV": -0.7}}, "states_at_the_fermi_level_per_eV_per_atom": 0.22, "mean_states_per_eV_per_atom_in_ranges_from_the_fermi_level": {"−1.5 to 0 eV": 0.57, "−0.3 to 0 eV": 0.25, "0 to 0.3 eV": 0.26, "0 to 1.5 eV": 0.55}, "shares_at_the_fermi_level_percent": {"Hf 5d": 49, "Al 3p": 16, "Rh 4d": 10, "Ni 3d": 9, "Au 5d": 3, "the rest": 13}, "states_at_the_fermi_level_per_eV_per_atom_of_its_element": {"Hf 5d": 0.32, "Ni 3d": 0.18, "Rh 4d": 0.19, "Au 5d": 0.066, "Al 3p": 0.11}}, "ground_state": {"method": "r²SCAN", "program": "our DFT code", "energy_above_hull_meV_per_atom": 1, "magnetic_order": "none"}, "notes_on_the_results": {"notes": ["Within 1.5 eV of the Fermi level the density of states, per eV and atom and averaged over about 0.1 eV, is highest (0.83) at +1.00 eV. Within 1.5 eV of the Fermi level it is lowest (0.22) at the Fermi level."]}, "run_times": {"this_property": ["Our DFT code, r²SCAN single point with density of states (9 atoms, 360 k-points, 2,299-point k-mesh for the density of states): 36 s on 16 vCPUs (AMD EPYC)."]}}